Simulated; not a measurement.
{"material": "Sm on AlGaSb₂(110)", "family": "semiconductors under one contact", "design": {"semiconductor": "AlGaSb2", "face": "(110)", "contact": "Sm"}, "name": "Sm on AlGaSb₂(110)", "semiconductor": "AlGaSb2", "semiconductor_face": "(110)", "contact": "Sm", "contact_structure": "double hcp", "contact_space_group": "P6_3/mmc", "spin": "none, so any magnetic order is left out", "terminating_element": null, "segregated_element": null, "method": "Periodic cells of alternating semiconductor and contact, each with two interfaces and its own orientation of the contact, which takes the strain. The learned potential PET-MAD chose each cell's endings and arrangement. Our DFT code then relaxed all but the semiconductor's middle in r²SCAN (PAW, 480 eV). A barrier joins r²SCAN's Fermi level to the bulk's HSE06 band edges through the electrostatic potential in that middle, with spin–orbit coupling in the valence edge. It and the interface energy are means of the cell's two interfaces. The interface energy is against the bulk semiconductor and the strained contact, whose strain energy is the learned potential's, at the chemical potentials given, which are in the middle of any range that is left free, and against the pure element for any added atoms. That with no reservoir has each cell at the potentials that favour it least, of those that the two crystals allow with the difference between the two mixed elements held as given. A relaxation has settled once its forces are under 0.12 eV/Å and the next step promises under 0.03 eV, or once they are under 0.35 eV/Å and two steps have gained under 0.03 eV.", "check_against_measurements": {"summary": "The calculated electron barriers were compared with 84 published values, for cleanly laid metals and a few silicides on 16 semiconductors, and their difference between two semiconductors under one contact was 0.42 eV off (root mean square), or 0.38 eV without two partly finished cases. Diamond, SiC, GaN and ZnO were then set aside, as their barriers had been 0.6 to 1.2 eV off in separate checks of changing the contact, and on the other eleven it was 0.30 eV off, against 0.58 eV for predicting none, with barriers that were 0.16 eV too low on average, and nearly 0.4 eV on ZnS, ZnTe and CdTe. The difference between two contacts on one III–V crystal was worse than predicting none, and so was that between two nitrides or other such compounds on Si or Ge. On Ge, counting a later comparison, six of the seven contacts that were calculated under 0.35 eV measure 0.49 to 0.60. The ordered alloys, InAs, GaSb, AlSb, AlP, BP, BAs, BeTe, CdSe, the polar faces of CdS, compound contacts on any of these but Si and Ge, hole barriers, interface energies and the effect of changing the face are unchecked.", "properties": {"electron barrier": {"bar": "missed, with an error in a change of 0.42 eV, against a bar of 0.40 and 1.50 for predicting no change, once two partly finished cases are counted", "least_change_taken_as_resolved": "0.45 eV"}}, "failed": {"a barrier's change between two contacts on one III–V crystal": "an error in a change of 0.22 eV, against a bar of 0.40 and 0.17 for predicting no change", "a barrier's change between two nitrides or other such compounds on Si or Ge": "an error in a change of 0.36 eV, against a bar of 0.40 and 0.26 for predicting no change"}}, "known_limit": "Where our DFT code holds a lanthanide's 4f shell in the core, it uses pslibrary's PAW files with an added f projector. That projector was set by agreement with VASP, so a repeat in VASP isn't wholly independent.", "notes": ["the 4f electrons of Sm are held in the core, as for a trivalent atom", "every interface is clean and at 0 K; the search lets the outer 3 to 4 Å of each crystal mix, which for a reactive metal can take up most or all of the contact, as that may be only 11 Å thick", "the search is short and can miss the lowest arrangement, and the barriers have no image lowering or band bending", "the k-mesh is shifted to leave out the zone's centre, so states at a band's very edge aren't sampled; a negative barrier means that the Fermi level lies in the band, and its size is rough", "VASP supplied the band edges' small steps from the k-mesh to the true extrema, and the spin–orbit shift", "the learned potential was given Y in place of Sm", "the two mixed elements' chemical potentials differ as the energies of formation of AlSb and GaSb do, or as nearly as the contact allows", "AlGaSb₂ is an ordered crystal, which stands for the alloy with equal parts", "a parent compound's calculated gap is 0.2 to 0.4 eV too narrow, so this crystal's is probably narrower than the real alloy's"], "caution": "Some of these results are doubtful; see the notes after them.", "electron_barrier_eV": 0.2, "hole_barrier_eV": 0.64, "hse06_band_gap_eV": 0.85, "interface_energy_J_per_m2": -2.35, "interface_energy_with_no_reservoir_J_per_m2": -2.33, "values_are": "means over the cells", "cells_without_a_result": 0, "barrier_standard_error_eV": 0.14, "barrier_standard_error_is": "from the 0.14 eV by which such a contact's cells usually scatter", "chemical_potentials_against_the_elements_eV": {"Al": -0.3, "Ga": -0.23, "Sb": -0.23, "Sm": 0.0}, "cells": [{"contact_face": "(0001)", "contact_strains_percent": [-2.8, -4.5], "area_angstrom2": 107.2, "formula": "Al23Ga29Sb53Sm59", "electron_barrier_eV": 0.2, "hole_barrier_eV": 0.64, "interface_energy_J_per_m2": -2.35, "rough_electron_barriers_at_the_semiconductors_upper_and_lower_faces_from_the_field_in_its_middle_eV": [0.14, 0.27], "k_mesh": [4, 2, 1], "largest_force_eV_per_angstrom": 0.1, "relaxation_settled": true, "thickest_mixed_layer_angstrom": 6.8, "contact_atoms": 59, "contact_atoms_over_3.6_angstrom_from_the_semiconductors": 18, "structure_from_the_learned_potential": {"lattice_angstrom": [[0.0, 6.152, 0.0], [-17.433, 0.0, 0.0], [-5.289, -0.138, 44.696]], "species": ["Sm", "Sm", "Sm", "Sm", "Sm", "Sm", "Sm", "Sm", "Sm", "Sm", "Ga", "Sb", "Ga", "Ga", "Sb", "Sm", "Sb", "Sb", "Sm", "Sm", "Sm", "Sm", "Sm", "Sm", "Ga", "Sb", "Sm", "Sm", "Al", "Al", "Al", "Sb", "Sb", "Sb", "Sb", "Al", "Sb", "Sb", "Sb", "Ga", "Ga", "Ga", "Sb", "Ga", "Sb", "Al", "Sb", "Al", "Sb", "Al", "Sb", "Al", "Ga", "Sb", "Ga", "Sb", "Ga", "Sb", "Ga", "Sb", "Sb", "Al", "Sb", "Al", "Sb", "Al", "Sb", "Al", "Ga", "Sb", "Ga", "Sb", "Ga", "Sb", "Ga", "Sb", "Sb", "Al", "Sb", "Al", "Sb", "Al", "Sb", "Al", "Ga", "Sb", "Ga", "Sb", "Ga", "Sb", "Ga", "Sb", "Al", "Al", "Sb", "Sb", "Sb", "Al", "Sb", "Al", "Ga", "Ga", "Sb", "Sb", "Ga", "Ga", "Sb", "Sb", "Al", "Al", "Sb", "Sb", "Sb", "Sb", "Sm", "Sm", "Sm", "Sb", "Sm", "Sb", "Sm", "Sb", "Ga", "Sm", "Sm", "Sm", "Sm", "Sm", "Sm", "Ga", "Sb", "Ga", "Al", "Sm", "Ga", "Ga", "Sm", "Sm", "Sm", "Sm", "Sm", "Sm", "Sm", "Sm", "Sm", "Sm", "Sm", "Sm", "Sm", "Sm", "Sm", "Sm", "Sm", "Sm", "Sm", "Sm", "Sm", "Sm", "Sm", "Sm", "Sm", "Sm", "Sm", "Sm"], "cartesian_positions_angstrom": [[-10.185, 6.062, -17.271], [-12.13, 2.891, -17.47], [-17.076, 6.129, -15.718], [-8.76, 3.052, -16.845], [-4.999, 2.668, -16.664], [-13.513, 5.878, -16.649], [-15.335, 2.92, -16.109], [-3.212, 5.858, -16.271], [-6.624, 5.893, -16.5], [-1.346, 3.02, -16.018], [-11.384, 4.405, -14.967], [-8.742, 5.424, -14.408], [-16.916, 3.986, -13.786], [-5.136, 0.816, -14.059], [-14.322, 1.234, -13.752], [-11.338, 1.42, -14.249], [-4.918, 4.162, -13.989], [-2.374, 1.288, -13.664], [-7.542, 2.414, -13.608], [-17.014, 1.117, -12.264], [-13.808, 4.387, -13.316], [-2.14, 4.49, -12.438], [-10.482, 4.572, -12.058], [-6.807, 5.554, -11.86], [-15.902, 4.441, -11.466], [-9.91, 1.523, -11.544], [-4.395, 2.011, -11.279], [-13.543, 1.436, -10.722], [-16.397, 2.532, -9.793], [-1.53, 2.504, -10.072], [-7.3, 2.52, -10.431], [-4.32, 5.075, -10.202], [-12.984, 4.463, -10.115], [-0.423, 5.075, -9.83], [-8.609, 4.664, -9.556], [-10.684, 3.069, -9.447], [-15.215, 1.514, -7.64], [-2.264, 1.611, -7.632], [-6.428, 1.674, -7.814], [-4.369, 6.081, -7.714], [-13.083, 5.981, -7.749], [-0.076, 0.124, -7.493], [-10.894, 1.383, -7.487], [-8.53, 0.117, -7.48], [-13.075, 4.62, -5.448], [-15.254, 3.076, -5.448], [-8.716, 4.62, -5.448], [-10.896, 3.076, -5.448], [-4.358, 4.62, -5.448], [-6.537, 3.076, -5.448], [0.0, 4.62, -5.448], [-2.179, 3.076, -5.448], [-13.075, 0.0, -3.269], [-15.254, 1.532, -3.269], [-8.716, 0.0, -3.269], [-10.896, 1.532, -3.269], [-4.358, 0.0, -3.269], [-6.537, 1.532, -3.269], [0.0, 0.0, -3.269], [-2.179, 1.532, -3.269], [-13.075, 4.62, -1.09], [-15.254, 3.076, -1.09], [-8.716, 4.62, -1.09], [-10.896, 3.076, -1.09], [-4.358, 4.62, -1.09], [-6.537, 3.076, -1.09], [0.0, 4.62, -1.09], [-2.179, 3.076, -1.09], [-13.075, 0.0, 1.09], [-15.254, 1.532, 1.09], [-8.716, 0.0, 1.09], [-10.896, 1.532, 1.09], [-4.358, 0.0, 1.09], [-6.537, 1.532, 1.09], [0.0, 0.0, 1.09], [-2.179, 1.532, 1.09], [-13.075, 4.62, 3.269], [-15.254, 3.076, 3.269], [-8.716, 4.62, 3.269], [-10.896, 3.076, 3.269], [-4.358, 4.62, 3.269], [-6.537, 3.076, 3.269], [0.0, 4.62, 3.269], [-2.179, 3.076, 3.269], [-13.075, 0.0, 5.448], [-15.254, 1.532, 5.448], [-8.716, 0.0, 5.448], [-10.896, 1.532, 5.448], [-4.358, 0.0, 5.448], [-6.537, 1.532, 5.448], [0.0, 0.0, 5.448], [-2.179, 1.532, 5.448], [-6.548, 3.092, 7.595], [-2.214, 3.115, 7.574], [-17.413, 4.539, 7.568], [-8.734, 4.584, 7.606], [-13.072, 4.544, 7.594], [-10.896, 3.014, 7.663], [-4.383, 4.645, 7.665], [-15.23, 2.982, 7.681], [-17.333, 6.066, 9.669], [-8.802, 6.058, 9.773], [-6.585, 1.564, 9.78], [-2.181, 1.55, 9.726], [-13.01, 5.984, 9.774], [-4.387, 0.066, 9.82], [-10.903, 1.581, 9.925], [-15.175, 1.545, 9.939], [-6.273, 3.239, 11.862], [-2.598, 3.199, 11.811], [-8.59, 4.649, 12.101], [-0.31, 4.654, 11.988], [-12.919, 4.6, 12.104], [-4.401, 5.054, 12.216], [-17.373, 1.571, 12.199], [-8.914, 1.572, 12.427], [-12.942, 1.524, 12.354], [-6.344, 1.879, 14.182], [-15.411, 4.607, 13.838], [-2.364, 1.828, 14.167], [-10.709, 4.785, 14.311], [-15.248, 1.591, 14.322], [-10.939, 1.596, 14.547], [-6.586, 4.995, 14.73], [-2.319, 4.934, 14.71], [-8.611, 2.081, 16.228], [-4.27, 1.917, 16.618], [-0.188, 1.89, 16.289], [-12.968, 2.802, 16.19], [-8.777, 5.026, 16.862], [-17.069, 4.94, 16.5], [-4.581, 4.944, 17.041], [-11.031, 0.354, 17.009], [-14.021, 5.99, 16.53], [-6.693, 0.244, 17.661], [-1.952, 1.535, 18.934], [-1.964, 4.551, 18.479], [-6.895, 3.577, 19.108], [-10.899, 3.781, 18.863], [-15.012, 3.683, 18.836], [-9.047, 0.557, 19.479], [-16.56, 0.545, 19.162], [-4.813, 0.235, 19.838], [-12.916, 0.69, 19.377], [-4.379, 5.856, 23.068], [-3.259, 3.018, 21.311], [-7.72, 5.787, 22.475], [-6.177, 2.694, 22.765], [-11.365, 5.915, 22.185], [-9.627, 2.852, 22.184], [-15.062, 6.018, 22.004], [-13.244, 2.936, 21.895], [-18.843, 6.188, 21.631], [-17.084, 3.111, 21.478], [-2.968, 1.08, 25.6], [-18.993, 4.002, 24.384], [-6.462, 0.807, 25.793], [-4.741, 4.033, 25.862], [-9.901, 0.693, 25.185], [-8.209, 3.812, 25.415], [-13.417, 0.824, 24.927], [-11.779, 3.85, 25.073], [-17.116, 0.813, 24.5], [-15.342, 3.828, 24.618]]}, "structure_relaxed_in_r2scan": {"lattice_angstrom": [[0.0, 6.152, 0.0], [-17.433, 0.0, 0.0], [-5.11, -0.081, 45.149]], "species": ["Sm", "Sm", "Sm", "Sm", "Sm", "Sm", "Sm", "Sm", "Sm", "Sm", "Ga", "Sb", "Ga", "Ga", "Sb", "Sm", "Sb", "Sb", "Sm", "Sm", "Sm", "Sm", "Sm", "Sm", "Ga", "Sb", "Sm", "Sm", "Al", "Al", "Al", "Sb", "Sb", "Sb", "Sb", "Al", "Sb", "Sb", "Sb", "Ga", "Ga", "Ga", "Sb", "Ga", "Sb", "Al", "Sb", "Al", "Sb", "Al", "Sb", "Al", "Ga", "Sb", "Ga", "Sb", "Ga", "Sb", "Ga", "Sb", "Sb", "Al", "Sb", "Al", "Sb", "Al", "Sb", "Al", "Ga", "Sb", "Ga", "Sb", "Ga", "Sb", "Ga", "Sb", "Sb", "Al", "Sb", "Al", "Sb", "Al", "Sb", "Al", "Ga", "Sb", "Ga", "Sb", "Ga", "Sb", "Ga", "Sb", "Al", "Al", "Sb", "Sb", "Sb", "Al", "Sb", "Al", "Ga", "Ga", "Sb", "Sb", "Ga", "Ga", "Sb", "Sb", "Al", "Al", "Sb", "Sb", "Sb", "Sb", "Sm", "Sm", "Sm", "Sb", "Sm", "Sb", "Sm", "Sb", "Ga", "Sm", "Sm", "Sm", "Sm", "Sm", "Sm", "Ga", "Sb", "Ga", "Al", "Sm", "Ga", "Ga", "Sm", "Sm", "Sm", "Sm", "Sm", "Sm", "Sm", "Sm", "Sm", "Sm", "Sm", "Sm", "Sm", "Sm", "Sm", "Sm", "Sm", "Sm", "Sm", "Sm", "Sm", "Sm", "Sm", "Sm", "Sm", "Sm", "Sm", "Sm"], "cartesian_positions_angstrom": [[-10.166, 6.025, -17.588], [-12.124, 2.947, -17.709], [-17.063, 6.221, -15.733], [-8.826, 3.019, -16.914], [-5.117, 2.651, -16.875], [-13.446, 6.011, -16.822], [-15.375, 3.133, -16.369], [-3.224, 5.863, -16.455], [-6.574, 5.867, -16.683], [-1.453, 3.035, -16.179], [-11.278, 4.421, -15.137], [-8.768, 5.586, -14.576], [-16.95, 3.967, -13.876], [-5.097, 0.888, -14.166], [-14.374, 1.318, -13.944], [-11.362, 1.447, -14.363], [-4.909, 4.156, -14.119], [-2.372, 1.252, -13.729], [-7.57, 2.518, -13.733], [-17.02, 1.169, -12.307], [-13.804, 4.464, -13.508], [-2.16, 4.456, -12.464], [-10.589, 4.638, -12.155], [-6.867, 5.605, -11.956], [-15.9, 4.327, -11.546], [-9.933, 1.588, -11.585], [-4.335, 1.894, -11.247], [-13.247, 1.446, -10.913], [-16.355, 2.538, -9.743], [-1.48, 2.566, -10.032], [-7.278, 2.584, -10.394], [-4.382, 4.983, -10.153], [-13.084, 4.487, -10.173], [-0.325, 5.117, -9.833], [-8.66, 4.704, -9.578], [-10.714, 3.11, -9.459], [-15.194, 1.512, -7.603], [-2.247, 1.581, -7.629], [-6.448, 1.665, -7.789], [-4.374, 6.074, -7.72], [-13.097, 5.938, -7.782], [-0.037, 0.13, -7.477], [-10.929, 1.398, -7.51], [-8.576, 0.132, -7.48], [-13.075, 4.62, -5.448], [-15.254, 3.076, -5.448], [-8.716, 4.62, -5.448], [-10.896, 3.076, -5.448], [-4.358, 4.62, -5.448], [-6.537, 3.076, -5.448], [0.0, 4.62, -5.448], [-2.179, 3.076, -5.448], [-13.075, 0.0, -3.269], [-15.254, 1.532, -3.269], [-8.716, 0.0, -3.269], [-10.896, 1.532, -3.269], [-4.358, 0.0, -3.269], [-6.537, 1.532, -3.269], [0.0, 0.0, -3.269], [-2.179, 1.532, -3.269], [-13.075, 4.62, -1.09], [-15.254, 3.076, -1.09], [-8.716, 4.62, -1.09], [-10.896, 3.076, -1.09], [-4.358, 4.62, -1.09], [-6.537, 3.076, -1.09], [0.0, 4.62, -1.09], [-2.179, 3.076, -1.09], [-13.075, 0.0, 1.09], [-15.254, 1.532, 1.09], [-8.716, 0.0, 1.09], [-10.896, 1.532, 1.09], [-4.358, 0.0, 1.09], [-6.537, 1.532, 1.09], [0.0, 0.0, 1.09], [-2.179, 1.532, 1.09], [-13.075, 4.62, 3.269], [-15.254, 3.076, 3.269], [-8.716, 4.62, 3.269], [-10.896, 3.076, 3.269], [-4.358, 4.62, 3.269], [-6.537, 3.076, 3.269], [0.0, 4.62, 3.269], [-2.179, 3.076, 3.269], [-13.075, 0.0, 5.448], [-15.254, 1.532, 5.448], [-8.716, 0.0, 5.448], [-10.896, 1.532, 5.448], [-4.358, 0.0, 5.448], [-6.537, 1.532, 5.448], [0.0, 0.0, 5.448], [-2.179, 1.532, 5.448], [-6.562, 3.091, 7.603], [-2.217, 3.126, 7.575], [-17.414, 4.548, 7.551], [-8.739, 4.6, 7.603], [-13.069, 4.543, 7.586], [-10.89, 3.006, 7.67], [-4.397, 4.652, 7.641], [-15.231, 2.98, 7.683], [-17.376, 6.083, 9.645], [-8.78, 6.063, 9.788], [-6.605, 1.583, 9.792], [-2.202, 1.554, 9.705], [-13.019, 5.968, 9.775], [-4.409, 0.078, 9.791], [-10.9, 1.542, 9.891], [-15.178, 1.494, 9.892], [-6.349, 3.271, 11.868], [-2.55, 3.204, 11.781], [-8.682, 4.691, 12.121], [-0.242, 4.67, 11.945], [-12.916, 4.652, 12.137], [-4.404, 5.023, 12.132], [-17.349, 1.606, 12.223], [-8.971, 1.626, 12.509], [-12.967, 1.579, 12.371], [-6.312, 1.942, 14.205], [-15.428, 4.672, 13.965], [-2.371, 1.869, 14.164], [-10.766, 4.812, 14.488], [-15.236, 1.643, 14.402], [-11.016, 1.676, 14.739], [-6.555, 5.066, 14.692], [-2.308, 4.965, 14.64], [-8.567, 2.199, 16.335], [-4.23, 2.065, 16.667], [-0.188, 1.882, 16.353], [-13.13, 2.726, 16.505], [-8.707, 5.162, 16.905], [-17.162, 4.952, 16.573], [-4.485, 5.104, 16.979], [-10.927, 0.461, 17.24], [-13.918, 5.958, 16.551], [-6.611, 0.283, 17.662], [-1.925, 1.55, 19.002], [-2.005, 4.554, 18.612], [-6.709, 3.645, 19.194], [-10.765, 3.72, 18.845], [-15.344, 3.719, 18.957], [-8.887, 0.533, 19.667], [-16.489, 0.56, 19.275], [-4.825, 0.36, 19.975], [-12.978, 0.445, 19.542], [-4.186, 6.089, 23.316], [-3.308, 3.11, 21.386], [-7.592, 5.917, 22.751], [-6.172, 2.833, 22.909], [-11.32, 6.009, 22.342], [-9.607, 3.011, 22.386], [-15.058, 6.114, 22.318], [-13.219, 3.072, 21.829], [-18.757, 6.288, 21.771], [-17.088, 3.168, 21.84], [-3.15, 0.876, 26.238], [-19.102, 3.801, 24.601], [-6.473, 0.87, 26.05], [-4.823, 4.002, 25.972], [-9.855, 0.781, 25.309], [-8.237, 3.92, 25.635], [-13.307, 0.914, 25.087], [-11.813, 3.94, 25.197], [-17.278, 0.655, 24.817], [-15.284, 3.696, 24.8]]}}], "notes_on_the_results": {"notes": ["at electron barriers under 0.15 eV the Fermi level is inside r²SCAN's own conduction band, whose electrons may hold the barrier up", "in its cell the two crystals have mixed, so the interface isn't abrupt: the barrier there is that of the mixed layer found, and not of the contact's own crystal and face, and the interface energy includes the heat of that reaction, as far as this thin cell and short search let it go", "in cell 1 the thin contact has sheared, changed its structure or lost its order, as most atoms in its middle have left its crystal's sites, and the interface energy includes what that gained"]}, "run_times": ["structure search with the learned potential PET-MAD (164 atoms): 1,181 s on 16 vCPUs (AMD EPYC).", "r²SCAN relaxation in our DFT code (164 atoms): 660 s on 60 vCPUs (AMD EPYC).", "r²SCAN single point in our DFT code (164 atoms): 626 s on 60 vCPUs (AMD EPYC)."]}